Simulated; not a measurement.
{"formula": "Yb2SI2", "space_group": "R-3m", "property": "Bader charges", "method": {"name": "r²SCAN+rVV10, with Bader's analysis of the density", "program": "our DFT code", "known_error": "In our tests on over 100 crystals, our DFT code's and VASP's mean charges of an element differed by 0.01 e in the median, and by about 0.3 e at most, in perchlorates, where our DFT code's match a calculation with all the electrons."}, "notes": ["A Bader charge is not an oxidation state: in a salt it's usually smaller, and in an alloy it also counts how the atoms share the space.", "Our own script averages the atoms' charges, and gives any maximum of the density on a bond between two like atoms of a non-metal or metalloid to those atoms.", "The values leave out spin–orbit coupling.", "The remaining notes are on the crystal's structure and ground state.", "r²SCAN binds trivalent Yb too weakly, by about 0.6 eV for each Yb atom beyond its usual error, and divalent YbCl₂ by 0.4, in our tests against measurement.", "r²SCAN puts ytterbium's filled 4f states too high, so the real gap may be much wider than r²SCAN's.", "With spin–orbit coupling a gap in r²SCAN+rVV10 is usually too narrow, so it needn't be nearer the real one than the gap without."], "structure": {"cell": {"a": 4.136, "c": 30.989}, "sites": [["Yb", "6c", 0, 0, 0.3823], ["S", "3a", 0, 0, 0], ["I", "6c", 0, 0, 0.2224]], "relaxed_in": "r²SCAN+rVV10", "starting_structure": "a calculated one from the Alexandria database"}, "values": {"mean_charges_e": {"Yb": 1.49, "S": -1.56, "I": -0.71}, "mean_basin_volumes_Å3": {"Yb": 16.6, "S": 29.6, "I": 45.1}}, "ground_state": {"method": "r²SCAN+rVV10", "program": "our DFT code", "energy_above_hull_meV_per_atom": 44, "magnetic_order": "none"}, "notes_on_the_results": {"notes": ["The remaining notes are on the crystal's structure and ground state.", "Spin–orbit coupling takes the ground state's density of states at the Fermi level from 0.00 to 4.45 per eV per atom."]}, "run_times": {"this_property": ["Our DFT code, r²SCAN+rVV10 single point with Bader charges (5 atoms, 338 k-points): 42 s on 4 vCPUs (Intel Xeon)."]}}